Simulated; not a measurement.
{"formula": "TiW3", "space_group": "P4/mmm", "property": "phonon-limited electrical resistivity", "method": {"name": "Harmonic phonons and their coupling to the electrons by linear response in r²SCAN, without spin–orbit coupling, and then the Boltzmann equation, whose result our own script scales to the converged plasma energy", "program": "dft", "known_error": "In our tests it gave 0.35 to 1.6 times the measured resistivities of 37 compounds, and typically 0.85 times."}, "notes": ["Its metals are perfectly ordered here, and a real alloy of them may not be. The resistivity is the ordered model's. Scattering by disorder is left out, and can far outweigh the phonons', so the disordered alloy's may be many times higher.", "The mesh of phonons stands for a supercell 13 Å wide. The electrons' smearing of 0.4 eV, with which the phonons were calculated, can hide a weak charge-density wave. For the sums over the Fermi surface, the phonons and their coupling were interpolated onto a much denser mesh.", "The resistivity that is given without an axis is the inverse of the conductivity's mean over directions, the mean free path is a mean too, and the plasma energy a root mean square.", "The mean free path isn't scaled to the converged plasma energy, and its convergence with the mesh for the Fermi surface wasn't checked. With an eighth of the points on the mesh for the Fermi surface, the resistivity comes out within 1%, and the wire's differs by under 1%. The full mesh's density of states is within 3% of the converged one. The phonons' own mesh wasn't refined. At q = (0.5, 0, 0), q = (0.5, 0, 0.5), q = (0.5, 0.5, 0) and q = (0.5, 0.5, 0.5) in the reciprocal axes of the cell that is given, where a distortion would double the primitive cell, the phonons are merely interpolated, so an instability there could be missed.", "Spin–orbit coupling is left out, which may matter with W.", "In our tests on 20 superconductors, λ in r²SCAN was typically 1.5 times the value inferred from experiment."], "caution": "The crystal's structure or ground state is in some doubt; see the notes after the results.", "values": {"resistivity_300K_microohm_cm": 9.5, "resistivity_by_axis_300K_microohm_cm": {"a": 9.4, "c": 9.8}, "resistivity_rise_300K_percent_per_K": 0.37, "resistivity_77K_microohm_cm": 1.3, "resistivity_of_8nm_wire_along_best_of_three_axes_300K_microohm_cm": 17, "current_weighted_mean_free_path_300K_nm": 7.9, "drude_lifetime_300K_fs": 10, "electronic_thermal_conductivity_by_wiedemann_franz_300K_W_per_m_K": 77, "plasma_energy_eV": 7.2, "plasma_energy_by_axis_eV": {"a": 7.2, "c": 7.2}, "root_mean_square_fermi_speed_1e6_m_per_s": 0.6, "states_of_both_spins_at_fermi_level_per_eV_per_atom": 0.85, "electron_phonon_coupling_lambda": 0.48, "transport_electron_phonon_coupling": 0.45, "phonon_energy_below_which_half_of_the_transport_coupling_lies_meV": 19, "phonon_energy_below_which_half_of_the_resistivity_at_77K_lies_meV": 17}, "structure": {"cell": {"a": 4.479, "c": 3.147}, "sites": [["Ti", "1a", 0, 0, 0], ["W", "1c", 0.5, 0.5, 0], ["W", "2e", 0, 0.5, 0.5]], "relaxed_in": "r²SCAN", "starting_structure": "a calculated one from the Alexandria database"}, "ground_state": {"method": "r²SCAN", "program": "dft", "energy_above_hull_meV_per_atom": 59, "magnetic_order": "none"}, "notes_on_the_results": {"notes": ["In μΩ cm, the resistivity is 1207 times the transport coupling, λ_tr, over the square of the plasma energy in eV, times 0.94 for how fully 300 K excites the phonons, and times 0.97 for the rest: the current favours the states that scatter least, and the bands change within kT of the Fermi level. The rise with temperature and the value at 77 K are by Ziman's formula, which at 77 K lay 10 to 80% above the full Boltzmann equation in our tests.", "The wire is a square one along a, the best of three directions at right angles, whose walls scatter every electron diffusely. Wires in other directions may differ: in our two tests on cubic metals, they gave up to 7% more in NiAl, and about twice as much in ReO₃.", "The remaining notes are on the crystal's structure and ground state.", "Another structure of this formula, one built by analogy with a form of TiMo₃, in space group Immm, lies 36 meV per atom below the crystal."]}, "run_times": {"this_property": ["r²SCAN single point (4 atoms, 175 k-points): 5 s on 4 vCPUs (Intel Xeon).", "r²SCAN relaxation (4 atoms, 588 k-points, 4 steps): 13 s on 4 vCPUs (Intel Xeon).", "r²SCAN relaxation (4 atoms, 3,328 k-points, 4 steps): 9 s on 16 vCPUs (Intel Xeon).", "r²SCAN DFPT electron–phonon coupling with its ground state, Boltzmann resistivity and Eliashberg equations (4 atoms, 972 k-points, 36-point q-mesh, 18,432-point fine k- and q-mesh): 5.6 min on 60 vCPUs (Intel Xeon).", "Together these used 5.6 vCPU-hours."]}}